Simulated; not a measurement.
{"formula": "TiMnRh6", "space_group": "P4/mmm", "property": "plasma frequency and Fermi velocity", "method": {"name": "r²SCAN", "program": "The DFT code and BoltzTraP2 26.3.1", "known_error": "In our tests on 28 metals, its plasma frequencies missed the measured ones by 13% in the median and were mostly too high, most of all in the magnets Fe and FeSn, at 1.7 and 2.6 times the measured."}, "notes": ["BoltzTraP2 interpolated the bands from 11016 irreducible k-points. The sums over the Fermi surface are at 300 K, without spin–orbit coupling. The plasma frequency is Drude's, unscreened. All electrons are taken to have one mean free path λ, which isn't calculated. Correlations that make electrons heavier are left out.", "These are the figures of the magnetic order that is given, and can change much with that order.", "The remaining notes are on the crystal's structure and ground state.", "r²SCAN can give a metal moments that are too large, or that the real one lacks, and can choose the wrong order."], "values": {"plasma_frequency_eV": 4.18, "rms_fermi_velocity_1e5_m_per_s": 3.31, "resistivity_times_mean_free_path_1e-16_ohm_m2": 10.3, "lowest_plasma_frequency_eV": 4.08, "highest_plasma_frequency_eV": 4.37, "resistivity_times_mean_free_path_along_best_axis_1e-16_ohm_m2": 9.37, "resistivity_times_mean_free_path_along_worst_axis_1e-16_ohm_m2": 10.9}, "structure": {"cell": {"a": 5.392, "c": 3.816}, "sites": [["Ti", "1a", 0, 0, 0], ["Mn", "1c", 0.5, 0.5, 0], ["Rh", "2f", 0, 0.5, 0], ["Rh", "4k", 0.2502, 0.2502, 0.5]], "relaxed_in": "r²SCAN", "starting_structure": "a calculated one from the Alexandria database"}, "ground_state": {"method": "r²SCAN", "program": "dft", "energy_above_hull_meV_per_atom": 4, "magnetic_order": "antiferromagnetic"}, "notes_on_the_results": {"notes": ["The plasma frequency is 4.08 eV in the ab plane and 4.37 along c, with a root mean square of 4.18. On their own k-mesh, these sums have 0.85 states per eV and atom at the Fermi level.", "The resistivity times λ is 10.9 × 10⁻¹⁶ Ω m² in the ab plane and 9.37 along c, with a harmonic mean of 10.3."]}, "run_times": {"this_property": ["r²SCAN single point with band energies, 63 runs (16 atoms, 400 k-points, spin-polarised): from 28 s (bands at 48 k-points) to 1.7 min (bands at 320 k-points) on 16 vCPUs, summing to 55 min.", "BoltzTraP2, band interpolation and Boltzmann transport, 5 runs (16 atoms, 28 bands): from 7 s (48 irreducible k-points) to 36 s (1,530 irreducible k-points) on 4 vCPUs (AMD EPYC), summing to 71 s.", "BoltzTraP2, band interpolation and Boltzmann transport, 2 runs (16 atoms, 28 bands): 98 s (4,056 irreducible k-points) and 17 min (11,016 irreducible k-points) on 32 vCPUs (AMD EPYC).", "Together these used 25 vCPU-hours."]}}